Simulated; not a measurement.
{"formula": "Cs2LiTiCl6", "space_group": "Immm", "property": "refractive index and optical absorption", "method": {"name": "r²SCAN+U+rVV10 by independent particles, moved to HSE06's gap, without excitons, local fields, phonons or spin–orbit coupling", "program": "dft", "known_error": "We have no test on magnets, and in our tests on 54 other crystals with direct gaps over 1.2 eV, it missed the refractive index measured below the gap by 3% on average."}, "notes": ["In a magnet one shift for all transitions is crude, and those within an ion's own shell, which colour many such crystals, are missing.", "The onsets share the error of HSE06's gap. In our tests on 44 magnetic insulators of 3d metals, HSE06 missed the measured gap, mostly an edge of absorption, by 0.7 eV on average, and was usually too wide.", "Coordinates of k are in the reciprocal axes of the conventional cell.", "The remaining notes are on the crystal's structure and ground state.", "In our tests on five chlorides and bromides, the gap in r²SCAN with a U was up to 1.5 eV too narrow.", "r²SCAN+U+rVV10 can choose the wrong magnetic order, or give one to a crystal that really has none.", "A U can give moments to a compound with one d electron that really has none, as it does the metal SrVO₃, and VO₂, whose ions really pair.", "With a U, an order of the d orbitals can distort a crystal far more than it really does."], "caution": "The crystal's structure or ground state is in some doubt; see the notes after the results.", "structure": {"cell": {"a": 7.117, "b": 7.165, "c": 10.124}, "sites": [["Cs", "4i", 0, 0, 0.251], ["Li", "2b", 0, 0.5, 0.5], ["Ti", "2d", 0.5, 0, 0.5], ["Cl", "4j", 0.5, 0, 0.2562], ["Cl", "8n", 0.2402, 0.2577, 0]], "relaxed_in": "r²SCAN+U+rVV10 (U = 1.4 eV on Ti)", "starting_structure": "a calculated one from the Alexandria database"}, "values": {"refractive_index_at_long_wavelengths": 1.79, "electronic_permittivity": 3.2, "refractive_index_at_589_nm": 1.82, "refractive_index_at_589_nm_by_polarisation": {"along a": 1.84, "along b": 1.83, "along c": 1.81}, "abbe_number": null, "onset_of_direct_absorption_at_1_per_μm_eV": 2.89, "onset_above_band_gap_eV": 0.33, "onset_of_direct_absorption_at_10_per_μm_eV": 4.63, "direct_absorption_at_589_nm_per_μm": 0, "efficiency_of_an_ideal_solar_cell_0.5_μm_thick_by_direct_absorption_percent": 1.6}, "ground_state": {"method": "r²SCAN+U+rVV10", "program": "dft", "energy_above_hull_meV_per_atom": 0, "magnetic_order": "ferromagnetic", "kind_of_order_is_decided_in_this_method": false}, "notes_on_the_results": {"notes": ["Every transition is moved up by 1.01 eV, which makes the least direct gap 2.56 eV, as in HSE06. That is also its band gap.", "The transition across r²SCAN+U+rVV10's least direct gap, at the zone-boundary point k = (0, 0, 1), is forbidden or nearly so: its Kane energy 2|p|²/m is under 0.01 eV. The first transition at that point whose mean Kane energy is 1 eV or more lies 2.21 eV higher.", "Direct absorption that is under 1 per μm, but can still matter in a thick piece, begins at the least direct gap of 2.56 eV.", "The polarisations' onsets lie close together: their spread, from where one reaches 1 per μm to where all do, is 0.05 eV.", "Up to 10 eV, the mean ε₂, smoothed by 0.1 eV, has 5 peaks, of which the lowest in energy and the most prominent are 0.14 at 2.9 eV, 1.6 at 5.4 eV, 2.0 at 6.5 eV and 2.3 at 7.9 eV.", "The mean index rises by 0.0314 from 656 to 486 nm, for an Abbe number of 26.3, which doesn't count, since the crystal absorbs at or near those wavelengths.", "Sunlight (AM1.5G) offers 5.5 mA/cm² above the band gap of 2.56 eV, of which a film 500 nm thick on a mirror, with no reflection at its front, absorbs 0.8. With only the radiative loss of a perfect absorber with that gap, a film's efficiency would be 1.6%.", "The remaining notes are on the crystal's structure and ground state.", "The crystal's structure is within 0.1 Å of space group Fm-3m.", "The crystal's relaxation began in space group Fm-3m with 10 atoms in the primitive cell, and didn't keep that symmetry.", "The magnetic order is undecided, since the lowest states are too close to rank with confidence. The spins lie 7.1 Å or more apart and hardly couple, so they would be paramagnetic at all but the lowest temperatures.", "The gap depends on the order: in r²SCAN+U+rVV10 and on the same k-points, another state, with opposed spins and no net moment, has a gap that is 0.20 eV wider."]}, "run_times": {"this_property": ["HSE06 single point with band energies (10 atoms, 3×3×3 k-mesh, bands at 5 k-points, spin-polarised): 26 s on 16 vCPUs (Intel Xeon).", "r²SCAN+U+rVV10 single point with independent-particle optics (10 atoms, 144 k-points, 72-point k-mesh for the optics, 91 bands, k·p interpolation between the k-points, spin-polarised): 49 s on 16 vCPUs (Intel Xeon).", "r²SCAN+U+rVV10 single point with independent-particle optics (10 atoms, 144 k-points, 1 k-point for the optics, 24 empty bands, spin-polarised): 57 s on 16 vCPUs (Intel Xeon).", "Together these used 35 vCPU-minutes."]}}